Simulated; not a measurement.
{"what": "The least recoil energy that knocks In off a surface, as in sputtering and in the ion step of plasma atomic layer etching", "surface": "bare amorphous InGaZnO₄, then modified (added HCl: 7 in the cell, or 6.0 per nm²)", "kick": "It's given to the In atom, along the outward normal.", "series": "Other records change the material, its ending, the modifier, its coverage, the kicked atoms or the angle.", "method": "Born–Oppenheimer molecular dynamics in plane-wave PAW DFT, with r²SCAN in VASP, a cutoff of 400 eV and no dipole correction. It has Γ alone, Gaussian smearing of 0.08 eV, whose free energy it follows, and the PAW files Cl, Ga_d, H, In_d, O and Zn.", "search": "The kicked atoms are given one common velocity, and the rest start still, at 0 K. Velocity Verlet moves them on VASP's forces, with no thermostat and a time step that keeps each move under about 0.1 Å. As bonds stretch, the electrons are solved again from spin-polarised starts, and a lower state is taken. A trial near the threshold then goes back to about where that state became the lower. The energy that it still gains is added to the outward motion of the kicked atoms and their ligands. A trial ends once the leading atom has turned back, or has come clear, with whatever it carries, by 2.5 Å more than the covalent radii's sum and at least 4 Å, or by 0.8 Å less once it's over the whole slab and pulled by under 0.2 eV/Å. One that does neither in 1.6 ps or 700 steps, or that nears the slab's next image, counts as not leaving. One that is clear counts as leaving if it has energy to spare. That is its kinetic energy along the normal, less the binding that remains and the numerical drift of the total energy, of which a hot molecule, or one with atoms that weren't kicked, is charged only its rise's share. The binding comes from the slab and the fragment calculated apart, each neutral and as it stands. Kicks are tried until one that takes it off and one that doesn't lie within 6%. That assumes that a stronger kick never does less, which can fail where the atom runs into others or can take them with it. Where that seemed likely, a weaker kick was tried too.", "limits": "This is one site and one direction, and counts only the first flight. What leaves is taken to be neutral, and the electrons stay in their lowest state that was found. Their total spin is free to change, which a real flight may be too quick for, and would then cost more. There are no vibrations, which would spread the threshold, and no spin–orbit coupling, which would lower it for a heavy open-shell atom. It isn't the ion energy at which sputtering begins, since an ion passes on only part of its energy, and that has to be turned outwards.", "check_against_measurements": "Three thresholds in r²SCAN were checked against electron-beam damage. A threshold's largest part is the energy to free an atom, which was checked by 24 elements' cohesive energies, without zero-point or spin–orbit terms. In r²SCAN those are a mean of 0.36 eV (6%) off, and the differences between elements 0.51 eV (25%), of which 94% have the right sign. The three thresholds meet the marks that were set beforehand, and those differences miss theirs, of 20%. Neither check has a surface of this sort, so it's unchecked.", "slab": "Ga₁₂In₁₂Zn₁₂Cl₇H₁₃O₅₁, over 116 Å². The slab was cut from a glass that the learned potential PET-MAD-S 1.6 quenched from the melt, and that r²SCAN+rVV10 relaxed to zero stress. Its lower part is held, and carries three split water molecules. That potential placed the water, and annealed the slab, and r²SCAN+rVV10 then chose among several forms. Of the surface before its modification: This is one patch of 1.2 nm² of one glass, whose sites differ from each other and from other patches'. The modified layer is the lowest, in r²SCAN+rVV10 in our DFT code, of those that learned potentials proposed after 10,162 trial structures. A plasma leaves a layer that is less ordered, and often thicker. Its lattice is r²SCAN+rVV10's, from our DFT code. Its free atoms were relaxed in r²SCAN in VASP, to a largest force of 0.04 eV/Å.", "threshold_in_r²SCAN": {"eV": 10.1, "between_eV": [9.867, 10.41], "found": "as the middle of those two kicks, to within 2.7%", "the_In_leaves_just_above_it_as": "InCl(OH)", "note": "After a kick of 9.867 eV, InCl(OH) turns back, with any bonds to the slab stretched far or broken. It then still has 0.5 eV of sideways motion, and wasn't followed further, so it might bounce off, and a kick under this threshold remove it in the end."}, "the_kicked_atoms": {"about": "In r²SCAN, before the kick. Bonds are judged by distance, up to 1.25 times the covalent radii's sum, but none is counted between a compound's cations, and only one for an H on a non-metal. Bader's charges scatter by about 0.1 e between like atoms.", "kicked_mass_Da": 114.8, "depth_of_the_In_under_the_highest_atom_Å": 2.67, "bonds_to_the_rest_Å": {"In–O": [2.08, 2.12, 2.14, 2.21], "In–Cl": [2.42]}, "in_the_way": "Going straight, a kicked In would pass 1.91 Å from Cl 101. They're 2.42 Å apart at rest, and their covalent radii sum to 2.44. That atom is carried off too.", "Bader_charges_e": {"the_kicked_In": 1.9, "mean_of_the_atoms_that_hold_it": {"Cl": -0.63, "O": -1.28}}, "the_slab's_gap_on_these_k_points_eV": 2.16}, "frozen_removal_energy": {"about": "The energy to take the kicked atoms far away with every atom frozen, theirs and the slab's, as single points on the r²SCAN structure. The slab and the free atoms are each neutral, and each the lowest that a few starting spins led to. The other methods start from r²SCAN's electronic states, and only rVV10 has long-range dispersion. Nothing relaxes, so it's more than a desorption energy.", "eV": {"r²SCAN": 12.13, "r²SCAN+rVV10": 12.42, "PBEsol": 11.85, "RPBE": 10.02, "HSE06": 12.4}, "the_methods": "agree that it costs energy", "spread_eV": 2.41, "spread_%_of_r²SCAN's": 19.8, "moments_in_r²SCAN_μB": {"free In": 1, "the slab that is left": 3.0}}, "trials_in_r²SCAN": [{"kick_eV": 9.867, "outcome": "the In turned back, while still moving fast sideways", "after_fs": 408, "steps_calculated": 272, "gained_by_changes_of_spin_state_eV": 0.01, "drift_of_the_total_energy_%_of_the_kick": -0.3}, {"kick_eV": 10.41, "outcome": "InCl(OH) leaves", "after_fs": 391, "steps_calculated": 261, "kinetic_energy_along_the_normal_eV": 0.29, "binding_that_remains_eV": 0.16, "spare_eV": 0.1, "gained_by_changes_of_spin_state_eV": 0.02, "drift_of_the_total_energy_%_of_the_kick": 1.5}, {"kick_eV": 12.7, "outcome": "InCl(OH) leaves", "after_fs": 229, "steps_calculated": 153, "kinetic_energy_along_the_normal_eV": 2.04, "binding_that_remains_eV": 0.13, "spare_eV": 1.87, "gained_by_changes_of_spin_state_eV": 0.01, "drift_of_the_total_energy_%_of_the_kick": 1.0}, {"kick_eV": 17.28, "outcome": "In(OH)Cl leaves", "after_fs": 179, "steps_calculated": 126, "kinetic_energy_along_the_normal_eV": 5.33, "binding_that_remains_eV": 0.21, "spare_eV": 5.07, "gained_by_changes_of_spin_state_eV": 0.02, "drift_of_the_total_energy_%_of_the_kick": 0.7}], "the_slowest_flight_that_left": {"about": "In r²SCAN, after the kick of 10.41 eV. The rise, the kinetic energy and the pull are along the normal, for the centre of mass of the kicked atoms with any ligands that hung on them, less any that have broken away. Their moment is that within the PAW spheres, which hold only part of it.", "columns": ["fs", "rise_Å", "kinetic_energy_eV", "the_cell's_potential_energy_eV", "pull_back_eV_per_Å", "moment_μB"], "rows": [[16.3, 0.51, 6.77, 1.9, 3.07, 0.0], [34.3, 1.01, 5.34, 3.38, 2.7, 0.0], [55.3, 1.52, 3.96, 5.29, 2.53, 0.0], [79.3, 2.02, 2.91, 6.49, 1.98, 0.17], [107.8, 2.51, 1.73, 7.05, 2.56, 0.31], [148.3, 3.01, 0.88, 7.31, 0.2, 0.35], [200.8, 3.5, 0.44, 7.96, 1.22, 0.46], [269.8, 4.0, 0.32, 7.76, 0.62, 0.44], [349.3, 4.51, 0.27, 8.06, -0.27, 0.47]], "hardest_pull_eV_per_Å": 3.16, "at_a_rise_of_Å": 0.42, "as_InCl(OH)_comes_clear": {"angle_from_the_normal_deg": 38, "kinetic_energy_of_its_sideways_motion_eV": 0.17, "kinetic_energy_of_its_rotation_and_vibration_eV": 0.84, "kinetic_energy_of_the_slab_eV": 1.31, "largest_move_of_an_atom_of_the_slab_Å": 1.64}}, "least_energy_of_a_particle_that_could_give_the_kick": {"about": "By the kinematics of one elastic head-on collision, from the r²SCAN threshold. They hold only for one direct hit from behind the atom, as by an electron that has crossed a thin foil, and aren't thresholds for a plasma's ions.", "an_ion_eV": {"He": 77.9, "Ne": 19.9, "Ar": 13.2, "Kr": 10.4, "Xe": 10.2}, "an_electron_keV": 385.0}, "tests_of_the_method": {"The frozen removal energy in r²SCAN on a shifted 2×2 mesh": {"eV": 12.16, "difference_eV": 0.03, "difference_%": 0.3}}, "structure": {"about": "In Å, with atoms counted from 0.", "cell": [[10.829, 0.0, 0.0], [0.318, 10.751, 0.0], [0.0, 0.0, 26.7]], "symbols": ["O", "O", "Zn", "Zn", "O", "In", "In", "O", "O", "O", "Zn", "O", "O", "In", "Ga", "Ga", "O", "O", "O", "O", "O", "Zn", "O", "In", "In", "O", "O", "O", "O", "In", "O", "In", "Zn", "O", "Ga", "Zn", "In", "O", "Zn", "O", "O", "H", "H", "O", "H", "H", "O", "H", "H", "In", "O", "O", "O", "O", "Ga", "O", "O", "Zn", "O", "O", "Ga", "O", "O", "O", "O", "Ga", "Ga", "In", "Zn", "O", "Zn", "In", "In", "Ga", "O", "O", "O", "O", "Ga", "O", "O", "Zn", "O", "Zn", "O", "O", "O", "O", "O", "Ga", "O", "Ga", "Ga", "H", "H", "H", "Cl", "Cl", "Cl", "Cl", "H", "Cl", "H", "H", "Cl", "Cl", "H"], "positions": [[8.868, 9.608, 3.05], [4.489, 2.702, 5.114], [3.717, 7.121, 3.902], [6.086, 3.032, 4.03], [6.423, 4.947, 3.963], [3.377, 4.463, 5.578], [2.622, 1.39, 5.402], [1.716, 3.176, 5.243], [3.888, 10.652, 4.162], [0.259, 7.92, 5.051], [0.766, 6.134, 4.088], [2.601, 5.678, 4.016], [10.501, 5.272, 5.447], [7.698, 0.346, 4.124], [4.83, 9.322, 5.173], [9.493, 8.29, 4.071], [5.386, 7.717, 4.442], [3.435, 8.628, 6.243], [8.09, 4.944, 6.619], [6.345, 10.305, 5.376], [8.415, 7.617, 5.45], [1.709, 9.127, 5.236], [9.246, 10.39, 5.787], [6.727, 6.307, 5.645], [10.23, 7.105, 6.838], [7.258, 2.042, 5.269], [2.184, 5.177, 7.183], [3.678, 0.929, 7.12], [9.913, 2.411, 6.734], [0.573, 3.853, 6.89], [4.987, 5.459, 6.582], [7.68, 9.351, 6.783], [4.381, 7.154, 7.381], [0.994, 0.127, 5.881], [10.218, 0.599, 6.681], [8.079, 2.971, 6.749], [5.629, 1.426, 6.6], [6.286, 7.765, 7.385], [2.419, 8.978, 7.968], [6.467, 2.804, 7.964], [10.09, 6.826, 2.95], [9.985, 6.903, 2.0], [9.552, 5.044, 5.396], [6.706, 1.677, 2.732], [6.159, 1.301, 2.038], [6.772, 5.285, 3.134], [2.513, 8.651, 3.381], [1.832, 8.44, 2.737], [3.297, 10.146, 3.561], [2.274, 5.425, 9.266], [0.557, 8.528, 7.852], [3.274, 7.318, 8.896], [10.392, 5.51, 8.191], [7.174, 5.723, 9.202], [10.294, 9.337, 9.11], [8.762, 8.33, 8.492], [6.627, 0.094, 8.009], [5.652, 4.57, 8.296], [3.06, 10.12, 9.334], [1.524, 2.369, 8.205], [2.915, 1.227, 8.899], [9.982, 0.348, 8.558], [4.226, 4.633, 9.641], [4.428, 1.759, 9.895], [8.967, 3.395, 9.472], [8.672, 4.939, 8.474], [7.108, 7.544, 9.07], [6.51, 1.299, 9.635], [4.11, 8.563, 10.107], [3.209, 8.859, 11.861], [7.141, 1.18, 13.088], [1.684, 2.668, 12.175], [10.748, 2.155, 9.549], [4.776, 3.364, 10.829], [5.476, 9.213, 12.98], [8.258, 8.054, 11.921], [1.592, 1.296, 10.611], [11.945, 6.621, 10.666], [8.401, 3.514, 11.325], [7.356, 10.956, 11.382], [1.064, 4.082, 10.589], [-0.868, 8.924, 12.444], [9.795, 2.187, 11.54], [1.89, 10.189, 11.101], [3.733, 3.267, 12.376], [6.621, 2.97, 10.999], [6.035, 8.529, 10.181], [9.127, 5.247, 11.719], [10.979, 9.249, 10.813], [7.97, 6.385, 12.718], [0.791, 4.315, 13.174], [6.872, 9.224, 11.663], [11.024, 5.385, 11.716], [4.523, 9.049, 12.621], [5.43, 10.047, 13.527], [11.696, 7.574, 10.684], [8.011, 3.187, 13.698], [8.192, 6.491, 14.846], [8.906, -0.229, 13.889], [5.226, 1.138, 14.251], [9.731, 1.506, 12.233], [12.316, 0.772, 13.664], [0.308, 4.318, 14.011], [2.738, 8.104, 12.25], [5.879, 5.884, 12.261], [0.37, 7.306, 13.446], [4.186, 2.75, 13.078]], "held_atoms": [0, 1, 2, 3, 4, 5, 6, 7, 8, 9, 10, 11, 12, 13, 14, 15, 16, 17, 18, 19, 20, 21, 22, 23, 24, 25, 26, 27, 28, 29, 30, 31, 32, 33, 34, 35, 36, 37, 38, 39, 40, 41, 42, 43, 44, 45, 46, 47, 48], "kicked_atoms": [71], "direction_of_the_kick": [0, 0, 1], "moves_of_over_0.2_Å_by_the_end_of_the_trial_at_10.41_eV": {"O 55": [-0.11, 0.12, 0.13], "O 62": [-0.06, -0.07, -0.21], "Zn 68": [-0.1, 0.07, 0.16], "O 69": [-0.22, 0.13, 0.06], "Zn 70": [0.34, -0.38, 0.29], "In 71": [1.34, 0.06, 4.6], "In 72": [0.06, -0.02, 0.21], "Ga 73": [-0.21, -0.03, 0.0], "O 74": [-0.24, -0.05, -0.02], "O 75": [-0.11, -0.01, 0.19], "O 76": [-0.39, 0.02, 0.55], "O 77": [-0.27, 0.16, -0.31], "Ga 78": [-0.16, 0.0, -0.12], "O 79": [-0.1, -0.08, 0.23], "O 82": [-0.3, -0.07, -0.11], "O 84": [-0.03, 0.21, -0.07], "O 85": [-0.15, 0.13, -0.21], "O 90": [0.42, -0.7, 2.91], "Ga 92": [-0.3, 0.06, -0.53], "H 93": [-0.27, 0.1, 0.06], "H 94": [-0.01, -0.27, 0.21], "H 95": [-0.18, 0.16, -0.12], "Cl 96": [-0.4, -0.14, -0.18], "Cl 98": [0.83, 0.15, -0.16], "Cl 99": [0.95, -1.05, 0.83], "H 100": [0.22, 0.55, 0.06], "Cl 101": [2.06, 2.25, 5.31], "H 102": [0.19, -0.96, 2.69], "H 103": [-0.26, 0.12, -0.02], "Cl 105": [-0.03, -0.34, -0.19], "H 106": [0.07, 0.74, 0.01]}}, "run_times": ["r²SCAN relaxation in VASP (107 atoms): 920 s on 32 vCPUs (Intel Xeon).", "single point in VASP (r²SCAN), 7 runs (103 to 107 atoms): 133 to 2,631 s each on 32 vCPUs (AMD EPYC, Intel Xeon).", "single points of a free atom or molecule in VASP, in several spin states (r²SCAN), 4 runs (1 to 4 atoms): 41 to 120 s each on 16 vCPUs (AMD EPYC, Intel Xeon).", "a leg of a r²SCAN trajectory in VASP, 28 runs (107 atoms): 3,641 to 5,503 s each on 32 vCPUs (AMD EPYC, Intel Xeon).", "single points in VASP (r²SCAN, r²SCAN+rVV10, PBEsol, RPBE), 2 runs (106 to 107 atoms): 886 to 960 s each on 32 vCPUs (AMD EPYC).", "single points of a free atom or molecule in VASP, in several spin states (r²SCAN, r²SCAN+rVV10, PBEsol, RPBE) (1 atoms): 55 s on 16 vCPUs (AMD EPYC).", "r²SCAN single point in VASP, with Bader's charges by critic2 (107 atoms): 162 s on 32 vCPUs (Intel Xeon).", "single points in VASP (r²SCAN, HSE06), 2 runs (106 to 107 atoms): 874 to 2,926 s each on 32 vCPUs (AMD EPYC).", "single points of a free atom or molecule in VASP, in several spin states (r²SCAN, HSE06) (1 atoms): 49 s on 16 vCPUs (Intel Xeon)."]}